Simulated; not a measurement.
{"formula": "MnTe6O13", "space_group": "R-3", "property": "relaxed structure and formation energy", "method": {"name": "r²SCAN+U (U = 1.7 eV on Mn)", "program": "our DFT code", "known_error": "On oxides and halides with a U in our tests, it missed measured formation enthalpies by 0.03 eV per atom and volumes by 1% on average. Its competing phases and elements may have used any of our builds. Put on one zero, their energies agreed within 0.13 meV per atom in nine of ten, but about one magnetic run in fifty ended in another state."}, "notes": ["A learned potential took the relaxation's first steps, and DFT finished it. No distortion of lower symmetry was looked for, except any that an order of spins or orbitals brings, so the crystal may be unstable against one.", "The values with spin–orbit coupling rest on a further run, with no atom moved and the spins started along c. All the others leave it out. In our tests on six compounds, our DFT code and VASP differed by 0.01 eV per atom on average in the coupling's effect on the formation energy.", "The hull is built from a list of measured and predicted phases of these elements, in the same method. Most of those were relaxed by a learned potential and then loosely by DFT, which in a few left the potential's cell as it was.", "The energies of the metals with a U, and of O₂, F₂ and Cl₂, each have a shift that is fitted to measured formation enthalpies.", "A label such as Te1 counts that element's sites, in the structure's order.", "The formation energy is relative to Mn's fitted energy, trigonal Te and O₂'s fitted energy.", "Our list of phases has no other structure of this formula, so none was compared.", "In our tests on oxides of divalent Mn or Ni, the gap in r²SCAN with a U was mostly too narrow, by up to 1.8 eV.", "r²SCAN+U can choose the wrong magnetic order, or give one to a crystal that really has none."], "structure": {"cell": {"a": 10.28, "c": 19.419}, "sites": [["Mn", "6c", 0, 0, 0.2435], ["Te", "18f", 0.0604, 0.231, 0.9083], ["Te", "18f", 0.0839, 0.2372, 0.4032], ["O", "6c", 0, 0, 0.4098], ["O", "18f", -0.0006, 0.7481, 0.4461], ["O", "18f", 0.0492, 0.1962, 0.8141], ["O", "18f", 0.0537, 0.1816, 0.0711], ["O", "18f", 0.0884, 0.8819, 0.3077]], "relaxed_in": "r²SCAN+U (U = 1.7 eV on Mn)", "before_relaxation": {"source": "a measured one from the Crystallography Open Database", "space_group": "R-3", "cell": {"a": 10.251, "c": 19.22}, "sites": [["Mn", "6c", 0, 0, 0.2442], ["Te", "18f", 0.0596, 0.2309, 0.909], ["Te", "18f", 0.0831, 0.2372, 0.404], ["O", "6c", 0, 0, 0.4113], ["O", "18f", 0.0002, 0.7487, 0.4472], ["O", "18f", 0.0486, 0.1968, 0.814], ["O", "18f", 0.0533, 0.1822, 0.0699], ["O", "18f", 0.0876, 0.8817, 0.3081]]}}, "values": {"formation_energy_eV_per_atom": -1.27, "energy_above_hull_meV_per_atom": 0, "band_gap_eV": 2.68, "gap_is_direct": false, "least_direct_gap_eV": 2.71, "density_g_per_cm3": 5.77, "volume_Å3_per_atom": 14.81, "magnetic_order": "antiferromagnetic", "kind_of_order_is_decided_in_this_method": true, "net_moment_μB_per_formula_unit": 0.0, "formation_energy_with_spin_orbit_eV_per_atom": -1.253, "band_gap_with_spin_orbit_eV": 2.64, "dimensions_of_bonding": 3, "is_polar": false, "nearest_neighbours_Å": {"Te–O": 1.86, "Mn–O": 2.13}, "neighbours": {"Mn": "6 O (3 at 2.13 and 3 at 2.23 Å) [MnO₆ octahedron, angles 75 to 100°]", "Te1 and Te2": "4 O at 1.86 to 2.22 Å", "O1": "3 Te at 2.15 Å", "O2": "2 Te at 1.86 and 2.22 Å (132° apart)", "O3": "1 Te at 1.86 Å and 1 Mn at 2.13 Å (Te–O–Mn 131°)", "O4": "2 Te at 1.92 and 2.04 Å (138° apart)", "O5": "2 Te at 1.94 and 2.17 Å and 1 Mn at 2.23 Å"}, "lowest_mixture_of_other_formulas": [{"formula": "TeO2", "space_group": "P4_32_12", "share_of_atoms": 0.675, "formation_energy_eV_per_atom": -1.155, "structure_is_from": "the Materials Project"}, {"formula": "Mn2Te3O8", "space_group": "C2/c", "share_of_atoms": 0.325, "formation_energy_eV_per_atom": -1.505, "structure_is_from": "the Materials Project"}], "energy_above_that_mixture_meV_per_atom": -1}, "measured": ["Measured at 298 K: a = 10.251 Å and c = 19.220 Å (Irvine et al., Dalton Transactions, 2003; COD 7012733). The relaxed volume is 1.6% larger. In the measured cell, the relaxed fractional coordinates put every atom within 0.03 Å of its measured place.", "Measured: volume 14.57 Å³/atom (298 K, diffraction)."], "notes_on_the_results": {"notes": ["Through its 6 O, Mn shares corners with 9 Te. Through its 4 O, Te1 shares corners with 1 Mn and 3 Te (Te–O–Te 132 to 138°). Through its 4 O, Te2 shares an edge with 1 Te, and corners with 2 Mn and 3 Te (Te–O–Te 120 to 132°).", "The relaxed crystal is itself among the listed phases, one from the Materials Project, and the Materials Project or the COD lists a sample in its space group.", "Occupations of the d shells' natural orbitals, out of 1 for each spin, with U = 1.7 eV on Mn: Mn, majority 1.00 × 3, 0.98 × 2 and minority 0.08 × 2, 0.03 × 2, 0.02.", "The band gap is indirect, from a point near k = (0, 0, 0.69) to the zone-boundary point k = (0, 0, 1.5). At their nearest, the two edges' k-points lie 0.26 Å⁻¹ apart. The least direct gap lies at a point near k = (0, 0, 1.2). Here k is in the reciprocal axes of the conventional cell."]}, "run_times": {"relaxation_and_ground_state": ["The learned potential PET-OMat, first guess at the structure, which DFT may not use (40 atoms): 10 s on 4 vCPUs (AMD EPYC).", "Our DFT code, r²SCAN+U single point, 12 runs (spin-polarised): from 10 s (40 atoms, 3×3×3 k-mesh, light settings) to 53 s (80 atoms, 16 k-points, light settings) on 16 vCPUs (AMD EPYC), summing to 5.3 min.", "Our DFT code, r²SCAN+U relaxation (40 atoms, 3×3×3 k-mesh, spin-polarised, 8 steps): 27 s on 16 vCPUs (AMD EPYC).", "Our DFT code, r²SCAN+U single point with band energies, 3 runs (40 atoms, spin-polarised): from 29 s (16 k-points, bands at 10 k-points) to 92 s (81 k-points, bands at 30 k-points) on 16 vCPUs (AMD EPYC), summing to 3.4 min.", "Our DFT code, r²SCAN+U+SOC single point with band energies (40 atoms, 16 k-points, bands at 10 k-points): 6.3 min on 16 vCPUs (AMD EPYC).", "Together these used 4.1 vCPU-hours."]}}